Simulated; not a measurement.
{"formula": "Gd2MnN3", "space_group": "Immm", "property": "refractive index and optical absorption", "method": {"name": "r²SCAN by independent particles, moved to HSE06's gap, without excitons, local fields, phonons or spin–orbit coupling", "program": "dft", "known_error": "We have no test on magnets, and in our tests on 54 other crystals with direct gaps over 1.2 eV, it missed the refractive index measured below the gap by 3% on average."}, "notes": ["HSE06 can hold up moments and open a false gap in a compound that is really a metal, as many with one d electron or a mixed valence are.", "The onsets share the error of HSE06's gap. In our tests on 44 magnetic insulators of 3d metals, HSE06 missed the measured gap, mostly an edge of absorption, by 0.7 eV on average, and was usually too wide.", "The remaining notes are on the crystal's structure and ground state.", "r²SCAN can choose the wrong magnetic order, or give one to a crystal that really has none."], "caution": "Some of these results are doubtful; see the notes after them.", "structure": {"cell": {"a": 3.384, "b": 3.775, "c": 12.484}, "sites": [["Gd", "4i", 0, 0, 0.349], ["Mn", "2a", 0, 0, 0], ["N", "2d", 0.5, 0, 0.5], ["N", "4i", 0, 0, 0.1611]], "relaxed_in": "r²SCAN", "starting_structure": "a guess, made by putting other elements into another crystal's structure, and relaxing or resizing it with learned potentials"}, "values": {"refractive_index_at_long_wavelengths": 3.38, "electronic_permittivity": 11.4, "refractive_index_at_589_nm": 3.55, "refractive_index_at_589_nm_by_polarisation": {"along a": 4.0, "along b": 3.53, "along c": 3.05}, "birefringence_at_long_wavelengths": 0.687, "birefringence_at_589_nm": 0.972, "abbe_number": null, "onset_of_direct_absorption_at_1_per_μm_eV": 1.3, "onset_above_band_gap_eV": 0.16, "onset_of_direct_absorption_at_10_per_μm_eV": 1.35, "direct_absorption_at_589_nm_per_μm": 25, "efficiency_of_an_ideal_solar_cell_0.5_μm_thick_by_direct_absorption_percent": 27.6}, "ground_state": {"method": "r²SCAN", "program": "dft", "energy_above_hull_meV_per_atom": 0, "magnetic_order": "antiferromagnetic"}, "notes_on_the_results": {"notes": ["Every transition is moved up by 0.80 eV, which makes the least direct gap 1.30 eV, as in HSE06. The band gap in HSE06 is 1.13 eV, and without phonons nothing is absorbed between the two.", "The transition across r²SCAN's least direct gap is weak: its Kane energy 2|p|²/m is 0.09 eV, as a mean over polarisations (0.00 along a, 0.00 along b and 0.26 along c). No transition at that point up to 3.0 eV higher has a mean Kane energy of 1 eV. But absorption is strong just above that gap, so the transition across the least direct gap doesn't describe the edge.", "Some polarisation reaches 1 per μm at 1.30 eV, and at 1.44 eV all of them do, a spread of 0.15 eV. By axis, it is first reached at 1.42 eV along a, 1.30 eV along b and 1.30 eV along c.", "Up to 8 eV, the mean ε₂, smoothed by 0.1 eV, has peaks of 7.9 at 1.5 eV, 7.4 at 2.1 eV and 10 at 3.7 eV.", "Light of 589 nm lies above the direct gap, so the index there is the real part of a complex one, which we haven't tested and which can change fast with the wavelength. The mean index doesn't rise from 656 nm to 486, where it is 3.43 and 3.30, so it has no Abbe number.", "Sunlight (AM1.5G) offers 43.3 mA/cm² above the band gap of 1.13 eV, of which a film 500 nm thick on a mirror, with no reflection at its front, absorbs 35.9 by direct transitions. With only the radiative loss of a perfect absorber with that gap, a film's efficiency would be 27.6%. That is as uncertain as the absorption near the edge.", "The shift exceeds the gap that it corrects, so the strength of the absorption near the edge is uncertain. Where that absorption is strong, the index is uncertain too, even at long wavelengths. In a magnet one shift for all transitions is crude, and those within an ion's own shell, which colour many such crystals, are missing. r²SCAN misplaces the f levels of Gd, so the transitions from or to them are unreliable.", "The order of its spins splits polarisations that the given structure makes alike, so the spread of the onsets is unsure, and the birefringence may owe something to that order.", "The remaining notes are on the crystal's structure and ground state.", "Calculated moments can open a gap as narrow as this crystal's in one that is really a metal, as r²SCAN's do in TaSe₂, though a real gap may also be wider."]}, "run_times": {"this_property": ["HSE06 single point with band energies (12 atoms, 48 k-points, bands at 7 k-points, spin-polarised): 32 s on 16 vCPUs (Intel Xeon).", "r²SCAN single point with independent-particle optics (12 atoms, 270 k-points, 135-point k-mesh for the optics, 160 bands, k·p interpolation between the k-points, spin-polarised): 99 s on 16 vCPUs (Intel Xeon).", "r²SCAN single point with independent-particle optics (12 atoms, 270 k-points, 1 k-point for the optics, 73 empty bands, spin-polarised): 28 s on 16 vCPUs (Intel Xeon).", "Together these used 42 vCPU-minutes."]}}